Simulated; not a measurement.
{"material": "amorphous Zn₄₀Sn₃₁Al₁₉Ga₁₀ oxide", "nominal_atomic_percent": {"Al": 7.74, "Ga": 4.07, "O": 59.27, "Sn": 12.63, "Zn": 16.29}, "how_its_cells_were_made": "The learned potential PET-MAD-S 1.6 cooled 6 melts of about 102 atoms (starting temperature 3100 to 3800 K) at 69 to 85 K/ps, with its pressure corrected to DFT's, to 45% of their starting temperature, and then to 300 K in a few ps. VASP, in r²SCAN+rVV10 without spin, then relaxed each glass's atoms and volume at 0 K. Springs kept the hot anions from pairing. So fast a quench leaves more disorder than a real glass has, and the composition may really crystallise or unmix.", "cells": 6, "density": {"method": "The volume that VASP's r²SCAN+rVV10 gave after the learned potential's quench.", "known_error": "It was 4% from the measured density (root mean square) in 45 oxide glasses and dense films.", "g_per_cm3": 5.53}, "thermal_conductivity": {"method": "Calculated by the harmonic theory of Allen and Feldman, in r²SCAN+rVV10 without spin, by our plane-wave PAW DFT code. That relaxed each cell's atoms again at its volume, to 0.003 eV/Å, and found its force constants by perturbation theory, at 500 eV and Γ. They were interpolated to 4×4×4 wavevectors, with the long-ranged forces of the Born charges. A mode's diffusivity sums its couplings to the others by the heat flux, and we gave that sum's delta function a Gaussian's standard deviation of 1.1 to 1.2 meV, which is four spacings of the lower half of the modes. The modes have Bose–Einstein statistics, and the structure is frozen at every temperature. Anharmonicity, the long free paths of sound waves, any electrons' heat and a film's interfaces are left out.", "known_error": "It usually reads low, and it failed its check on films. For about 55 bulk oxide glasses at room temperature, it gave a median 0.8 of the measured value, and 0.65 to 1.1 for eight in ten. About a quarter of those were measured as diffusivities, which we multiplied by our own heat capacities. For 19 oxide and nitride films the median was 0.8 too, but that range was 0.5 to 1.6, and it predicted the changes between one laboratory's films no better than assuming none. In–Zn and In–Ga–Zn oxides read 0.45 to 0.75, and no oxide of Hf or Zr could be checked. Other temperatures are nearly unchecked, and the cold values can be much lower still, as Si₃N₄'s was at 100 K.", "numerical_tests": "In tests on three to fourteen oxide cells each, other k-points, a higher cutoff or HSE06 moved the value at 300 K by under 2%. Twice the atoms moved Al₂O₃'s by 2%, and SiO₂'s by −1 ± 8%. VASP's force constants, with our own sum, agreed within 3% in two cells.", "cautions": ["Some of these results are doubtful; see the notes after them."], "at_300_k_w_per_m_k": 0.813, "its_standard_error_over_the_cells": 0.02, "by_cell_at_300_k_w_per_m_k": {"1": 0.804, "2": 0.744, "3": 0.82, "4": 0.9, "5": 0.767, "6": 0.845}, "thermal_diffusivity_at_300_k_mm2_per_s": 0.315, "by_temperature_w_per_m_k": {"100 K": 0.437, "150 K": 0.586, "200 K": 0.689, "250 K": 0.762, "300 K": 0.813, "400 K": 0.877, "500 K": 0.912, "600 K": 0.933}, "notes_on_the_results": {"cautions": ["In cell 3, the Bragg reflections are near or over our limit for a glass, so there may be some crystalline order."]}}, "minimum_thermal_conductivity": {"method": "Cahill and Pohl's formula, for comparison, with the speeds of sound from Voigt's averages of VASP's r²SCAN+rVV10 elastic constants. For those a learned potential proposed how the ions follow a strain.", "known_error": "For about 75 oxides and nitrides, the value at 300 K was a median 1.0 times the measured one, and 0.7 to 1.6 for eight in ten. Such cells' Young's moduli average about a fifth under the measured ones, so the speeds are probably a tenth low.", "longitudinal_and_transverse_speeds_km_per_s": [5.67, 2.92], "at_300_k_w_per_m_k": 1.1, "at_high_temperature_w_per_m_k": 1.2}, "thermodynamics": {"method": "Our harmonic sums over the same r²SCAN+rVV10 modes of our DFT code, at constant volume.", "known_error": "They weren't checked against measurements. They leave out anharmonicity, expansion, the glass transition and the configurational entropy.", "heat_capacity_j_per_g_k": {"100 K": 0.194, "150 K": 0.29, "200 K": 0.365, "250 K": 0.423, "300 K": 0.466, "400 K": 0.521, "500 K": 0.553, "600 K": 0.572}, "vibrational_entropy_at_300_k_j_per_k_and_mole_of_atoms": 19.6, "zero_point_energy_mev_per_atom": 69.6}, "vibrations": {"method": "Our sums over the same harmonic r²SCAN+rVV10 modes and Allen–Feldman diffusivities of our DFT code, with the cells pooled. A participation ratio is 1 where all atoms share a mode's energy equally.", "known_error": "They weren't checked against measurements. In four cells of various glasses, VASP's wavenumbers agreed within about 5 cm⁻¹ (root mean square). So small a cell describes the lowest band poorly, and overstates a localised mode's participation ratio.", "columns": ["per cent of the modes", "their mean diffusivity in mm²/s", "per cent of the conductivity at 300 K", "their mean participation ratio at Γ", "per cent of the infrared intensity at Γ, by the Born charges of every cell"], "by_wavenumber_per_cm": {"0 to 50": [1.2, 1.035, 5.4, 0.11, 0.2], "50 to 100": [7.6, 0.471, 14.9, 0.25, 1.1], "100 to 150": [10.5, 0.414, 17.9, 0.3, 1.8], "150 to 200": [9.4, 0.387, 14.5, 0.36, 3.5], "200 to 250": [8.5, 0.347, 11.4, 0.4, 4.7], "250 to 300": [7.2, 0.269, 7.1, 0.4, 5.2], "300 to 350": [6.4, 0.218, 4.8, 0.33, 6.9], "350 to 400": [6.1, 0.204, 4.1, 0.3, 8.7], "400 to 450": [6.4, 0.225, 4.4, 0.28, 10.9], "450 to 500": [6.0, 0.243, 4.1, 0.29, 10.9], "500 to 550": [5.8, 0.225, 3.4, 0.25, 11.1], "550 to 600": [5.3, 0.217, 2.7, 0.24, 8.4], "600 to 650": [5.0, 0.192, 2.0, 0.2, 7.2], "650 to 700": [4.8, 0.169, 1.5, 0.17, 6.1], "700 to 750": [4.1, 0.148, 1.0, 0.14, 5.3], "750 to 800": [3.0, 0.109, 0.5, 0.1, 3.1], "800 to 850": [1.8, 0.081, 0.2, 0.06, 2.9], "850 to 900": [0.8, 0.078, 0.1, 0.04, 1.8], "900 to 950": [0.1, 0.017, 0.0, 0.03, 0.2]}}, "dielectric_response": {"method": "Perturbation theory in r²SCAN+rVV10 by our DFT code, on a shifted 2×2×2 mesh, with the ions' part from the harmonic modes at Γ. One soft mode can dominate that part in a cell, so these are medians over every cell.", "known_error": "These weren't themselves checked against measurements. In 356 oxide cells both constants were a median 2% above those of a method in VASP, whose static constant erred by about 25% against measured oxides. That one was 1.6 to 1.8 times too high for five of nine films with much La or Zr, and only 0.4 to 0.6 of the four highest measured constants, those of Nb₂O₅, SrTa₂O₆, LaLuO₃ and a bismuth borate.", "electronic_dielectric_constant": 3.83, "static_dielectric_constant": 13.1, "mean_born_charges_e": {"Al": 2.85, "Ga": 2.97, "O": -2.0, "Sn": 3.94, "Zn": 2.14}}, "run_times": ["r²SCAN+rVV10 relaxation, perturbation theory with a field and Allen–Feldman sums in our DFT code, 6 runs (98 to 103 atoms): 482 to 622 s each on 16 vCPUs (AMD EPYC)."]}